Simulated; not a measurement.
{"property": "adsorption energy", "adsorbate": "Si(nPr)(OMe)3", "adsorbate_name": "trimethoxy(propyl)silane", "adsorbate_formula": "C6H16O3Si", "surface": "amorphous SiO₂ with 4.1 OH per nm²", "series": ["Adsorption of Si(nPr)(OMe)3 on the metals, nitrides and oxides that meet in selective deposition, changing the surface", "Adsorption of Si(nPr)(OMe)3 on amorphous SiO₂, changing how the surface is ended"], "definition": "The energy of the slab with one adsorbate, less those of the relaxed clean slab and the free adsorbate, so that a negative one means binding. It has no zero-point, thermal or spin–orbit term.", "method": "Plane-wave PAW DFT, with a dipole correction and Gaussian smearing of 0.01 eV, extrapolated to none. r²SCAN+rVV10 relaxed the slabs at a cutoff of 570 eV with the Γ point. rev-vdW-DF2, RPBE-D3, HSE06-D3 and ωB97M-V are self-consistent single points on those structures, at 510 eV (570 for ωB97M-V). D3 is the dftd3 library's, with zero damping for RPBE and Becke–Johnson damping for HSE06. The free adsorbate is in a box, at Γ, relaxed from a conformer that the learned potential OrbMol chose. The DFT code's cutoffs are the middle of a smooth edge, and its single points have its search for lower electronic states. The slab's runs have no spin, and that with the adsorbate was tested for a magnetic state.", "slab": "The slab was cut from a glass that the learned potential PET-MAD-S 1.6 quenched from the melt, and that r²SCAN+rVV10 relaxed to zero stress. Its lower part is held, and the cut bonds there are capped with H or OH. That potential chose which silanols to condense, and annealed the top, and r²SCAN+rVV10 then chose among several forms. Its cell has 60 O, 29 Si and 12 H, and one adsorbate on one side, which is 0.69 per nm².", "search": "The learned potential PET-MAD with D3 and another learned potential proposed poses from 240 starts and 48 further moves. DFT took a few steps in 10 trials, and went on to relax 3. The search was for the whole molecule, and didn't look for its reactions, whose products may lie much lower. Starts were put in contact, so a barrier may lie between the gas and a structure here.", "known_errors": "Against 14 measured energies of small molecules on hydroxylated silica, r²SCAN+rVV10 failed our check. It missed them by 0.51 eV on average (95% of their mean), mostly binding too strongly, and changes between like cases by 0.30 eV (326%). The other methods' errors in the energies were 83% in rev-vdW-DF2, 78% in RPBE-D3, 101% in HSE06-D3 and 93% in ωB97M-V. All but one of those cases set a powder against the best site of a small patch of glass, which has deep hollows and strained Si. They leave out additions across a Si–O bond, by a rule made after the first results. On quartz, the one crystal, r²SCAN+rVV10's error was 5%. None of those adsorbates had Si. In 76 adsorptions of molecules on silicon and, less often, its oxide and nitride, mostly weak ones, the mean differences from our values corrected to CCSD(T) were 8% (0.05 eV) for r²SCAN+rVV10, 10% for rev-vdW-DF2, 12% for ωB97M-V, 15% for RPBE-D3 and 17% for HSE06-D3. In 70 random cases, two searches that were at least as thorough as this one differed by over 0.05 eV in five (by up to 1.2 eV, or about 50%), and in a sixth only one of them found a minimum with the molecule whole. So a lower structure is missed in a few per cent or more. In 25 cases, 1.3 to 2 times the area moved the energy by 0.02 eV on average (1%), and 0.19 at most. In 27 cases on nine crystalline faces, a slab half as thick again moved it by 0.01 eV on average (1%) and 0.08 at most, but on rutile TiO₂(110) the thickness moved it by up to 0.3 eV (12%). ", "notes": ["This is one patch of 1.5 nm² of one glass, whose sites differ from each other and from other patches'. It has strained small rings, and hollows about 5 Å deep.", "The energies here count from a higher, metastable form."], "adsorption_energy_eV": {"r²SCAN+rVV10": -1.42, "rev-vdW-DF2": -1.36, "RPBE-D3": -1.37, "HSE06-D3": -1.54, "ωB97M-V": -1.47}, "agreement": "The 5 functionals agree on the sign. They span 0.18 eV, or 13% of r²SCAN+rVV10's value.", "log10_of_the_desorption_rate_per_s": {"about": "Only an estimate, which takes the binding energy for the barrier. Its prefactor of 1e16 per second is assumed, and could be off by two or three powers of ten. Each 0.1 eV of error in the energy is about another, and r²SCAN+rVV10 mostly binds too strongly, so the true rate is probably higher, and may lie outside the range. A reaction may come first.", "150 °C": {"r²SCAN+rVV10": -1, "range_over_the_functionals": [-2, 0]}, "300 °C": {"r²SCAN+rVV10": 4, "range_over_the_functionals": [2, 4]}}, "in_r²SCAN+rVV10": {"geometry": {"about": "A bond here is a distance within 0.4 Å of the sum of two covalent radii, or 0.3 Å with H.", "binding": "No atom of it is within bonding distance of the surface. It accepts 2 hydrogen bonds.", "hydrogen_bonds_ang": [{"surface O–H···O": 1.69}, {"surface O–H···O": 1.73}], "height_of_its_lowest_C_over_the_outermost_O_ang": -1.72, "its_most_changed_bonds_free_and_adsorbed_ang": {"Si–O": [[1.63, 1.658], [1.643, 1.65], [1.628, 1.626]], "C–O": [[1.418, 1.445], [1.421, 1.433], [1.418, 1.426]], "Si–C": [[1.851, 1.837]]}, "largest_move_in_the_slab_but_for_H_ang": {"O": 0.25}, "shortest_distance_to_its_periodic_images_ang": 6.11}, "parts_of_the_energy_eV": {"straining_the_slab": 0.16, "straining_the_adsorbate": 0.15, "between_its_periodic_images_without_the_slab": -0.01, "joining_the_two_in_those_shapes": -1.72}, "rVV10's_term_within_the_whole_eV": -0.58, "bader_charges_e": {"net_on_the_adsorbate's_atoms": 0.08, "at_its_closest_bonds_before_and_after": {"surface H (which had bonds to 1 O)": [0.61, 0.66], "adsorbate O (which had bonds to 1 C and 1 Si)": [-1.41, -1.41]}}, "dipole_of_the_free_adsorbate_debye": 1.21, "shift_of_the_vacuum_level_on_adsorption_eV": -0.29, "other_relaxed_structures": [{"binding": "No atom of it is within bonding distance of the surface. It accepts 2 hydrogen bonds.", "energy_from_the_same_zero_eV": -1.39}, {"binding": "No atom of it is within bonding distance of the surface, and it has no ordinary hydrogen bond.", "energy_from_the_same_zero_eV": -0.91}], "structure": {"about": "In Å, from the slab's nearest atom, with z along the outward normal.", "cell_ang": [[12.048, 0.0, 0.0], [-0.184, 12.041, 0.0], [0.0, 0.0, 35.0]], "adsorbate": ["Si 2.22 1.68 0.76", "C 4.67 4.21 -1.54", "C 3.70 3.77 -0.46", "C 3.26 2.31 -0.62", "H 4.93 5.27 -1.45", "H 5.60 3.64 -1.49", "H 4.25 4.05 -2.54", "H 4.16 3.92 0.53", "H 2.82 4.42 -0.47", "H 2.74 2.18 -1.57", "H 4.15 1.66 -0.68", "C 0.02 2.38 2.09", "O 0.89 2.63 0.96", "H -0.63 1.53 1.87", "H -0.57 3.27 2.26", "H 0.62 2.17 2.98", "C 2.14 -1.02 1.04", "O 1.62 0.17 0.43", "H 1.47 -1.84 0.79", "H 3.13 -1.25 0.65", "H 2.18 -0.91 2.12", "C 4.38 1.34 2.38", "O 3.00 1.63 2.18", "H 5.00 1.74 1.57", "H 4.69 1.80 3.31", "H 4.54 0.26 2.44"], "nearest_atoms_of_the_slab": ["H 0.00 0.00 0.00", "H -0.12 3.72 0.08", "O 1.71 3.59 -3.36", "O -0.97 -0.08 -0.09", "O 7.12 1.77 -2.48", "O 4.77 -2.36 -1.05", "O 7.24 1.81 0.17", "O 1.96 0.93 -3.77", "O -0.88 4.28 -0.18", "H 7.56 2.73 0.07", "O 7.18 6.41 -0.59", "O 1.98 6.20 -2.32", "O 4.15 6.04 -4.43", "O 2.49 -3.54 -1.12", "O 6.21 -0.24 -1.03", "O 8.40 4.10 -0.37", "O 7.96 5.07 -2.81", "H 7.10 7.35 -0.83", "O 6.42 7.00 -3.50", "Si 3.57 -2.76 -2.04", "Si 1.30 2.32 -4.33", "Si 8.29 5.46 -1.25", "H -2.72 3.91 -0.10", "Si 7.37 0.88 -1.12", "Si 1.19 5.14 -3.27", "O 2.97 -1.41 -2.72", "Si 4.98 7.41 -4.08", "O 0.20 6.73 -0.56"]}}, "orbital_levels_from_the_vacuum_eV": {"about": "A thin slab's edges differ from a thick crystal's, and may be those of either face. An empty level within 1.2 eV of the vacuum is left out.", "r²SCAN+rVV10": {"clean_slab_over_the_whole_zone": {"highest_filled": -8.15, "lowest_empty": -1.94}, "free_adsorbate": {"highest_filled": -6.64}, "with_the_adsorbate_on_the_mesh": {"highest_filled": -7.05, "lowest_empty": -1.61, "shares_of_those_on_the_adsorbate": [0.97, 0.06]}}, "HSE06": {"clean_slab_over_the_whole_zone": {"highest_filled": -9.09, "lowest_empty": -1.75}, "free_adsorbate": {"highest_filled": -7.42}, "with_the_adsorbate_on_the_mesh": {"highest_filled": -7.81, "lowest_empty": -1.37, "shares_of_those_on_the_adsorbate": [0.98, 0.05]}}}, "runs_below": "They are those on the slab with its adsorbate, and any that ran out of memory. The references' had like inputs, and are left out with their warnings. The first steps were stopped after six on purpose, which the DFT code can call a failure.", "run_times": ["relaxations with a learned potential, and not DFT (127 atoms): 59 s on one shared H100.", "search for poses with the learned potential PET-MAD-S 1.6.0 and D3 (127 atoms): 2,136 s on 16 vCPUs (AMD EPYC).", "r²SCAN+rVV10 first steps from several poses in the DFT code, 3 runs (127 atoms): 190 to 462 s each on 8 vCPUs (AMD EPYC).", "r²SCAN+rVV10 relaxation, 3 runs (127 atoms): 138 to 278 s each on 8 vCPUs (AMD EPYC).", "run in the DFT code that needed more memory, 3 runs: 100 to 116 s each on 8 vCPUs (AMD EPYC).", "r²SCAN+rVV10 single point, 3 runs (127 atoms): 72 to 112 s each on 16 vCPUs (AMD EPYC).", "rev-vdW-DF2 and RPBE single points (127 atoms): 57 s on 8 vCPUs (AMD EPYC).", "HSE06 single point (127 atoms): 15 s on one H100.", "ωB97M-V single point (127 atoms): 19 s on one H200."]}